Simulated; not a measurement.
{"formula": "K2MgNpO6", "space_group": "Fm-3m", "property": "Bader charges", "method": {"name": "r²SCAN, with Bader's analysis of the density", "program": "our DFT code", "known_error": "In our tests on over 100 crystals, our DFT code's and VASP's mean charges of an element differed by 0.01 e in the median, and by about 0.3 e at most, in perchlorates, where our DFT code's match a calculation with all the electrons."}, "notes": ["A Bader charge is not an oxidation state: in a salt it's usually smaller, and in an alloy it also counts how the atoms share the space.", "Our own script averages the atoms' charges, and gives any maximum of the density on a bond between two like atoms of a non-metal or metalloid to those atoms.", "Electrons between the atoms, as in an electride, count as an atom's unless the density has a maximum there.", "The values leave out spin–orbit coupling.", "The remaining notes are on the crystal's structure and ground state.", "Without a U, r²SCAN can turn an insulating oxide or halide with moments into a metal.", "r²SCAN can give a metal moments that are too large, or that the real one lacks, and can choose the wrong order."], "caution": "The crystal's structure or ground state is in some doubt; see the notes after the results.", "structure": {"cell": {"a": 8.182}, "sites": [["K", "8c", 0.25, 0.25, 0.25], ["Mg", "4a", 0, 0, 0], ["Np", "4b", 0.5, 0.5, 0.5], ["O", "24e", 0.2566, 0, 0]], "relaxed_in": "r²SCAN", "starting_structure": "a calculated one from the Alexandria database"}, "values": {"mean_charges_e": {"K": 0.85, "Mg": 1.77, "Np": 2.9, "O": -1.06}, "mean_basin_volumes_Å3": {"K": 16.7, "Mg": 4.8, "Np": 12.7, "O": 14.3}}, "ground_state": {"method": "r²SCAN", "program": "our DFT code", "energy_above_hull_meV_per_atom": 127, "magnetic_order": "ferromagnetic", "kind_of_order_is_decided_in_this_method": false}, "notes_on_the_results": {"notes": ["The remaining notes are on the crystal's structure and ground state.", "The magnetic order is undecided, since the lowest states are too close to rank with confidence.", "Spin–orbit coupling takes the ground state's density of states at the Fermi level from 0.95 to 0.71 per eV per atom. So large a change may come from a sharp peak, and is then unreliable.", "Spin–orbit coupling takes the ground state's largest spin moment from 0.17 to 0.08 μB."]}, "run_times": {"this_property": ["Our DFT code, r²SCAN single point with Bader charges (10 atoms, 864 k-points, spin-polarised): 36 s on 4 vCPUs (Intel Xeon)."]}}